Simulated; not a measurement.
{"formula": "LaIr2In7", "space_group": "I4/mmm", "property": "electric field gradients and quadrupole couplings", "method": {"name": "r²SCAN", "program": "dft", "known_error": "These runs use's own PAW data, which differ from the ground state's."}, "notes": ["The gradients are for atoms at rest. Vzz is the tensor's principal value of largest size. A coupling is the size of eQVzz/h, for the isotope's tabulated quadrupole moment Q (Stone, IAEA, INDC(NDS)-0833, 2021). A site's number counts its element's sites in the structure's order.", "Spin–orbit coupling is left out, which can move the gradients at and beside Ir and In. In our tests it moved some heavy elements' by next to nothing, and Bi's in Bi₂Se₃ by over half."], "caution": "Some of these results are doubtful; see the notes after them.", "values": {"sites": {"La": {"Vzz_1e21_V_per_m2": 3.09, "asymmetry": 0.0, "isotope": "139La", "quadrupole_coupling_size_MHz": 15.4, "highest_NQR_line_MHz": 3.29}, "Ir": {"Vzz_1e21_V_per_m2": -4.18, "asymmetry": 0.0, "Vzz_axis": "along c", "isotope": "191Ir", "quadrupole_coupling_size_MHz": 82.6, "highest_NQR_line_MHz": 41.3}, "In1": {"Vzz_1e21_V_per_m2": 11.7, "asymmetry": 0.0, "isotope": "115In", "quadrupole_coupling_size_MHz": 218, "highest_NQR_line_MHz": 36.4}, "In2": {"Vzz_1e21_V_per_m2": -2.98, "asymmetry": 0.0, "isotope": "115In", "quadrupole_coupling_size_MHz": 55.7, "highest_NQR_line_MHz": 9.28}, "In3": {"Vzz_1e21_V_per_m2": 22.6, "asymmetry": 0.43, "isotope": "115In", "quadrupole_coupling_size_MHz": 421, "highest_NQR_line_MHz": 69.1}}}, "structure": {"cell": {"a": 4.626, "c": 21.972}, "sites": [["La", "2a", 0, 0, 0], ["Ir", "4e", 0, 0, 0.1749], ["In", "2b", 0, 0, 0.5], ["In", "4d", 0, 0.5, 0.25], ["In", "8g", 0, 0.5, 0.1112]], "relaxed_in": "r²SCAN", "starting_structure": "a calculated one, made by putting other elements into a structure from the Materials Project or the Crystallography Open Database and relaxing it with the learned potential PET-OMat"}, "ground_state": {"method": "r²SCAN", "program": "dft", "energy_above_hull_meV_per_atom": 30, "magnetic_order": "none"}, "notes_on_the_results": {"notes": ["By Löwdin's projections in the DFT code, Ir's d orbitals hold 8.26 electrons, and dxy + dx²−y² − (dxz + dyz)/2 − dz² is −0.02, with z along the axis of Vzz. These counts move charge from anions to cations, so they compare only between sites with like neighbours, and to about 0.03 electron. A positive imbalance makes Vzz more positive, but uneven p orbitals, which aren't counted, often outweigh it.", "The gradient at Ir is less sure than the known error says.", "At La, In1, In2 and In3, a coarser mesh of k-points may change the gradient by up to a quarter, or by 0.04 × 10²¹ V/m² where it is small."]}, "run_times": {"this_property": ["r²SCAN single point with electric field gradients (10 atoms, 1,944 k-points): 2.6 min on 4 vCPUs (Intel Xeon).", "r²SCAN single point with electric field gradients on a coarser k-mesh as a check (10 atoms, 800 k-points): 44 s on 4 vCPUs (Intel Xeon).", "r²SCAN single point (10 atoms, 512 k-points): 33 s on 4 vCPUs (AMD EPYC).", "Together these used 16 vCPU-minutes."]}}